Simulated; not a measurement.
{"guest": "In", "face": "Mo₃Si(110)", "about": "In in place of Si, from the face inwards. That bears on whether it gathers at the face of a growing film of Mo3Si, or is buried in it. The face was cut from the crystal with a = 4.89 Å, with Si outermost.", "method": "Plane-wave PAW DFT in VASP 6.6.1, with its usual datasets at 450 eV. rev-vdW-DF2 made the structures, from the proposals of the learned potential PET-MAD. RPBE, BEEF-vdW and r²SCAN+rVV10 are single points on those, with all lengths scaled to each one's own lattice. The face is an ideal one, in a small cell with no other defect, and energies are electronic unless they say otherwise. The slab is Mo36Si16, 10.1 Å thick with its lowest 16 atoms held, in a cell of 0.68 nm² by 23.9 Å. Its k-mesh is 3×3 for structures and 4×4 shifted for energies, which are extrapolated from a Gaussian smearing of 0.2 eV, and have a dipole correction. The slab's runs have no spin, and each state was tested for a magnet from one start in rev-vdW-DF2. Against rev-vdW-DF2's, lengths are +0.8% in RPBE, +0.4% in BEEF-vdW, -0.2% in r²SCAN+rVV10. The guest is counted from InH3 less 3/2 H2, in the gas, and the atom that it replaces from solid Si, which needn't be in equilibrium with this compound.", "search": "One Si atom was replaced in each of 2 of its planes. At each site, PET-MAD relaxed 32 starts up to 1.5 Å off the site, and DFT the lowest one or two that stayed within 2.4 Å of it and left the other atoms on theirs. Any structure in which whole planes of the film had slid was set aside, even if lower, since these values are for the unfaulted film. The guest may be lower between the atoms, on top of the face, or where a neighbour has filled the site, none of which is sought here, and nor is any barrier.", "known_errors": ["Our check against measurements, mostly quoted ones, had only lone atoms in pure metals, with no halogen and only two on a lattice site. It added the interstitials' zero-point energies. For the deepest H's energy against the enthalpy of solution in the bulk, in 14 cases (H), rev-vdW-DF2 was off by a mean 0.11 eV (24% of their mean size), and by 21% in the changes between them, which met our mark. The first figure is 42% in RPBE, 52% in BEEF-vdW and 23% in r²SCAN+rVV10. For the face's state against the deepest, beside the enthalpy of segregation, in 15 cases (C, S, Si and H), rev-vdW-DF2 was off by a mean 0.29 eV (23% of their mean size), and by 56% in the changes between them, which missed our mark. The first figure is 25% in RPBE, 25% in BEEF-vdW and 30% in r²SCAN+rVV10. Those on a lattice site were off by 0.70 eV (50%) and 0.75 eV (79%), against measurements that we had marked beforehand as weak.", "In random samples, the differences between a case's states and tops moved by a mean 0.01 eV (1% of their mean size) and at most 0.10 eV, in 174 cases, with two more k-points each way in rev-vdW-DF2. Lone atoms' formation energies then moved by a mean 0.01 eV (1% of their mean size) and at most 0.14 eV, in 171 cases. The Bader charges' grid wasn't tested.", "Our DFT code, a second code with its own datasets, differed on the energies between states and tops by a mean 0.02 eV (1% of their mean size) and at most 0.14 eV, in 122 cases, and in r²SCAN+rVV10 by a mean 0.02 eV (1% of their mean size) and at most 0.15 eV, in 122 cases. It didn't repeat the formation energies.", "On lattice sites, a larger slab moved those differences in rev-vdW-DF2 by a mean 0.11 eV (13% of their mean size) and at most 0.53 eV, in 18 cases, and the formation energies by a mean 0.09 eV (5% of their mean size) and at most 0.59 eV, in 20 cases.", "Between the atoms, a larger slab moved those differences in rev-vdW-DF2 by a mean 0.08 eV (4% of their mean size) and at most 0.37 eV, in 9 cases, and the formation energies by a mean 0.05 eV (4% of their mean size) and at most 0.20 eV, in 9 cases.", "With three times the starts, on the same potential, 1 of 119 states and 1 of 15 tops were new or over 0.05 eV lower."], "sites": [{"site_under_the_outermost_atoms_Å": 0.0, "the_guest_lies": "in the site", "formation_energy_eV": {"rev-vdW-DF2": -1.38, "RPBE": -0.89, "BEEF-vdW": -1.26, "r²SCAN+rVV10": -1.27, "range": "0.49 eV, 41% of their mean size", "signs": "agree"}, "energy_over_that_at_3.2_Å_eV": {"rev-vdW-DF2": -1.3, "RPBE": -1.37, "BEEF-vdW": -1.46, "r²SCAN+rVV10": -1.26, "range": "0.20 eV, 15% of their mean size", "signs": "agree"}, "in_rev-vdW-DF2": {"move_off_the_site_Å": 0.48, "height_over_the_clean_face's_outermost_atoms_Å": 0.47, "nearest_neighbours_Å": {"Mo": [2.85, 2.85, 2.93, 2.93, 2.93, 2.95]}, "bader_charge_e": -0.03, "largest_move_of_a_film_atom_Å": 0.08, "it_and_its_neighbours_Å": "In 0.00 0.00 0.47; Mo -0.77 -2.53 -0.61; Mo 2.13 1.56 -0.61; Mo -0.70 1.99 -1.56; Mo -2.11 -0.01 -1.56; Mo 0.80 -0.57 -2.29; Mo 2.25 -1.59 -0.58"}}, {"site_under_the_outermost_atoms_Å": 3.2, "the_guest_lies": "in the site", "formation_energy_eV": {"rev-vdW-DF2": -0.07, "RPBE": 0.47, "BEEF-vdW": 0.19, "r²SCAN+rVV10": -0.01, "range": "0.54 eV, 292% of their mean size", "signs": "differ"}, "in_rev-vdW-DF2": {"move_off_the_site_Å": 0.05, "height_over_the_clean_face's_outermost_atoms_Å": -3.18, "nearest_neighbours_Å": {"Mo": [2.73, 2.8, 2.8, 2.8, 2.8, 2.8, 2.82, 2.82, 2.82, 2.83, 2.83, 2.87]}, "bader_charge_e": -0.15, "largest_move_of_a_film_atom_Å": 0.14, "it_and_its_neighbours_Å": "In 0.00 0.00 -3.18; Mo -2.11 1.49 -2.30; Mo 2.17 -0.02 -1.42; Mo 0.74 -2.04 -1.42; Mo 2.16 -1.53 -4.10; Mo -0.74 -2.55 -4.09; Mo 2.15 1.55 -4.09; Mo 0.75 -0.53 -5.85; Mo 0.63 2.61 -2.33; Mo -2.25 -1.47 -2.33; Mo -0.74 2.04 -5.00; Mo -2.17 0.02 -5.00; Mo -0.70 0.50 -0.45"}}], "run_times": ["rev-vdW-DF2 single points on a crystal at several volumes in VASP, 2 runs (2 to 8 atoms): 395 to 710 s each on 16 vCPUs (AMD EPYC).", "RPBE single points on a crystal at several volumes in VASP, 2 runs (2 to 8 atoms): 23 to 120 s each on 16 vCPUs (AMD EPYC).", "BEEF-vdW single points on a crystal at several volumes in VASP, 2 runs (2 to 8 atoms): 395 to 517 s each on 16 vCPUs (AMD EPYC, Intel Xeon).", "r²SCAN+rVV10 single points on a crystal at several volumes in VASP, 2 runs (2 to 8 atoms): 367 to 455 s each on 16 vCPUs (AMD EPYC).", "a search with the learned potential PET-MAD, 3 runs (52 atoms): 41 to 54 s each on 16 vCPUs (AMD EPYC).", "rev-vdW-DF2 relaxation of a slab in VASP, with the learned potential PET-MAD choosing the steps, 4 runs (52 atoms): 652 to 1,158 s each on 16 vCPUs (AMD EPYC, Intel Xeon).", "rev-vdW-DF2 single point on a slab in VASP, with Bader's charges by critic2, 3 runs (52 atoms): 398 to 709 s each on 16 vCPUs (AMD EPYC, Intel Xeon).", "RPBE, BEEF-vdW and r²SCAN+rVV10 single points on a slab in VASP, 3 runs (52 atoms): 2,563 to 2,982 s each on 16 vCPUs (AMD EPYC, Intel Xeon).", "rev-vdW-DF2 test for spin in VASP, 3 runs (52 atoms): 1,137 to 1,696 s each on 16 vCPUs (AMD EPYC, Intel Xeon).", "rev-vdW-DF2 relaxation of a molecule, and its single points in four functionals, in VASP, 2 runs (2 to 4 atoms): 132 to 344 s each on 16 vCPUs (AMD EPYC)."]}